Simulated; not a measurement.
{"formula": "Y2NiP", "space_group": "P2_1/m", "property": "relaxed structure and formation energy", "method": {"name": "r²SCAN", "program": "dft", "known_error": "On compounds other than oxides and halides in our tests, it missed measured formation enthalpies by 0.06 eV per atom and volumes by 1.6% on average. Its competing phases and elements may have used any of our builds. Put on one zero, their energies agreed within 0.13 meV per atom in nine of ten, but about one magnetic run in fifty ended in another state."}, "notes": ["A learned potential took the relaxation's first steps, and DFT finished it. No distortion of lower symmetry was looked for, except any that an order of spins or orbitals brings, so the crystal may be unstable against one.", "In our tests the cohesive energies of 22 transition metals missed by 0.4 eV per atom on average, and a compound carries its elements' errors in proportion.", "A label such as Y1 counts that element's sites, in the structure's order.", "The formation energy is relative to hcp Y (ferromagnetic in r²SCAN, unlike the real metal; the moments lower that metal by about 40 meV per Y atom), ferromagnetic fcc Ni and black P (measured enthalpies usually start from red P or else from white P, which lies higher).", "Our list of phases has no other structure of this formula, so none was compared."], "caution": "Some of these results are doubtful; see the notes after them.", "structure": {"cell": {"a": 5.596, "b": 3.904, "c": 7.998, "beta": 111.17}, "sites": [["Y", "2e", 0.2225, 0.25, 0.4147], ["Y", "2e", 0.2263, 0.25, 0.9458], ["Ni", "2e", 0.6136, 0.25, 0.7767], ["P", "2e", 0.6554, 0.25, 0.2917]], "relaxed_in": "r²SCAN", "before_relaxation": {"source": "a calculated one from the Alexandria database", "space_group": "P2_1/m", "cell": {"a": 5.638, "b": 3.921, "c": 7.914, "beta": 110.72}, "sites": [["Y", "2e", 0.2171, 0.25, 0.4139], ["Y", "2e", 0.2235, 0.25, 0.9436], ["Ni", "2e", 0.6154, 0.25, 0.7779], ["P", "2e", 0.6534, 0.25, 0.2923]]}}, "values": {"formation_energy_eV_per_atom": -1.028, "energy_above_hull_meV_per_atom": 95, "cohesive_energy_eV_per_atom": 5.1, "band_gap_eV": 0.0, "states_at_fermi_level_per_eV_per_atom": 0.23, "unenhanced_sommerfeld_coefficient_mJ_per_K2_per_mol_of_atoms": 0.55, "density_g_per_cm3": 5.45, "volume_Å3_per_atom": 20.37, "magnetic_order": "antiferromagnetic", "kind_of_order_is_decided_in_this_method": true, "net_moment_μB_per_formula_unit": 0.0, "dimensions_of_bonding": 3, "is_polar": false, "nearest_neighbours_Å": {"Ni–P": 2.4, "Y–Ni": 2.83}, "neighbours": {"Y1": "3 Ni (2 at 2.83 and 1 at 2.93 Å), 4 P (1 at 2.93, 2 at 2.94 and 1 at 2.96 Å) and 4 Y (2 at 3.50 and 2 at 3.63 Å)", "Y2": "4 Ni (2 at 2.85, 1 at 2.94 and 1 at 3.20 Å), 3 P (1 at 2.94 and 2 at 2.96 Å) and 6 Y (2 at 3.47, 2 at 3.54 and 2 at 3.63 Å)", "Ni": "2 P at 2.40 Å (109° apart) and 7 Y at 2.83 to 3.20 Å", "P": "2 Ni at 2.40 Å (109° apart) and 7 Y (1 at 2.93, 3 at 2.94 and 3 at 2.96 Å)"}, "shortest_distances_of_other_pairs_Å": {"Ni–Ni": 3.9}, "lowest_mixture_of_other_formulas": [{"formula": "YNi", "space_group": "Pnma", "share_of_atoms": 0.5, "formation_energy_eV_per_atom": -0.374, "structure_is_from": "the Materials Project"}, {"formula": "YP", "space_group": "Fm-3m", "share_of_atoms": 0.5, "formation_energy_eV_per_atom": -1.872, "structure_is_from": "the Materials Project"}], "energy_above_that_mixture_meV_per_atom": 95}, "notes_on_the_results": {"notes": ["The hull is built from a list of measured and predicted phases of these elements, in the same method. Most of those were relaxed by a learned potential and then loosely by DFT, which in a few left the potential's cell as it was. Unlike the crystal, the competing phases and elements weren't searched for opposed orders of spins that no one atom holds, which could lower some of them.", "The states at the Fermi level are averaged over about 0.1 eV. Its bands overlap so little that this average may be what gives it most of them, so they and the Sommerfeld coefficient are only rough.", "Through its 4 P, Y1 shares edges with 5 Y, and corners with 14 Y (Y–P–Y 76 to 155°). Through its 3 P, Y2 shares edges with 3 Y, and corners with 12 Y (Y–P–Y 76 to 155°). That count leaves out Ni.", "Each spin is spread over several atoms or lies between them. The spin density's absolute value adds up to 0.76 μB per formula unit, and the moments within atomic spheres, without their signs, to 0.23. The state that counts as parallel spins has a net moment of 0.54 μB per formula unit, though part of that state's own spin density is opposed, so that its absolute value adds up to 0.72. DFT often gives a metal weak moments that the real one lacks, so this one's may not be real.", "It has no gap, as the valence and conduction bands overlap, by at least 0.08 eV."]}, "run_times": {"relaxation_and_ground_state": ["The learned potential PET-OMat, first guess at the structure, which DFT may not use (8 atoms): 9 s on 4 vCPUs (Intel Xeon).", "r²SCAN single point, 7 runs (8 atoms): from 13 s (200 k-points, light settings) to 54 s (200 k-points, spin-polarised, light settings) on 4 vCPUs (Intel Xeon), summing to 3.6 min.", "r²SCAN single point, 5 runs: from 10 s (8 atoms, 240 k-points, spin-polarised, light settings) to 36 s (16 atoms, 120 k-points, spin-polarised, light settings) on 16 vCPUs (Intel Xeon), summing to 1.9 min.", "r²SCAN relaxation, 2 runs (8 atoms, 240 k-points): 8 s (4 steps) and 31 s (spin-polarised, 7 steps) on 16 vCPUs (Intel Xeon).", "r²SCAN single point, 24 runs (spin-polarised): from 19 s (8 atoms, 96 k-points, light settings) to 6.0 min (16 atoms, 280 k-points) on 4 vCPUs (Intel Xeon), summing to 52 min.", "r²SCAN single point, 2 runs (16 atoms, 700 k-points, spin-polarised): 93 s to 4.1 min each on 16 vCPUs (Intel Xeon).", "r²SCAN relaxation (16 atoms, 280 k-points, spin-polarised, 5 steps): 96 s on 16 vCPUs (Intel Xeon).", "r²SCAN single point with band energies (16 atoms, 280 k-points, bands at 236 k-points, spin-polarised): 63 s on 16 vCPUs (Intel Xeon).", "r²SCAN single point with band energies, 2 runs (16 atoms, 280 k-points, spin-polarised): 2.5 min (bands at 62 k-points) and 3.6 min (bands at 64 k-points) on 4 vCPUs (Intel Xeon).", "Together these used 7.0 vCPU-hours."]}}